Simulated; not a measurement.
{"formula": "Sr2AgAu", "space_group": "Pmc2_1", "property": "orbital make-up of the electronic states", "method": {"name": "r²SCAN, with Löwdin's projections of the states", "program": "our DFT code", "known_error": "In our tests on 61 crystals, our DFT code and VASP agreed within 0.05 eV on a centre and 1 point on a share nine times in ten, but another choice of orbitals often changes a share by 10 to 60% of itself, and typically moves a centre by 0.1 eV, or by 0.3 for an early metal's d and 0.7 for a metal's p."}, "notes": ["Our DFT code projects the states on free atoms' orbitals, made orthogonal by Löwdin's method, and our own script averages over energy, so counts and shares are approximate.", "A shell's centre is the mean energy of the middle 80% of its filled states, over all its element's atoms, and its marks are the means around their 10% and 90% points. Its count includes its share of the bonds, so a formally empty shell has one too.", "Energies are from the Fermi level, and states are counted down to −12 eV. A shell may have gaps between its marks, so its centre is a mean and needn't be a level. Weight in a distant band can pull a mark far out, and the centre too.", "Densities of states are of both spins, and are converged to about 5%, except beside narrow peaks and in dips. Those at the Fermi level are averaged over about 0.1 eV, so beside a steep edge they take in its tail.", "The empty d shell of Sr is projected on for the shares, and not for the counts.", "The d shell of Sr is wide enough to take in part of the neighbours' states, so its weight at the Fermi level can be too high.", "These states are calculated without spin–orbit coupling, which would split Au 5d."], "caution": "Some of these results are doubtful; see the notes after them.", "structure": {"cell": {"a": 4.732, "b": 6.273, "c": 8.176}, "sites": [["Sr", "2a", 0, 0.1128, 0], ["Sr", "2b", 0.5, 0.377, 0.3622], ["Ag", "2a", 0, 0.377, 0.6479], ["Au", "2b", 0.5, 0.1249, 0.7185]], "relaxed_in": "r²SCAN", "starting_structure": "a calculated one from the Open Quantum Materials Database"}, "values": {"filled_shells": {"Ag 4d": {"electrons_per_atom": 9.9, "centre_eV": -5.09, "lower_mark_eV": -5.6, "upper_mark_eV": -4.2}, "Au 5d": {"electrons_per_atom": 9.9, "centre_eV": -4.61, "lower_mark_eV": -5.4, "upper_mark_eV": -4.1}}, "states_at_the_fermi_level_per_eV_per_atom": 0.5, "mean_states_per_eV_per_atom_in_ranges_from_the_fermi_level": {"−1.5 to 0 eV": 0.33, "−0.3 to 0 eV": 0.52, "0 to 0.3 eV": 0.52, "0 to 1.5 eV": 0.79}, "shares_at_the_fermi_level_percent": {"Sr 4d": 56, "Au 5d": 2, "Ag 4d": 1, "the rest": 41}, "states_at_the_fermi_level_per_eV_per_atom_of_its_element": {"Sr 4d": 0.56, "Ag 4d": 0.024, "Au 5d": 0.034}}, "ground_state": {"method": "r²SCAN", "program": "our DFT code", "energy_above_hull_meV_per_atom": 0, "magnetic_order": "none"}, "notes_on_the_results": {"notes": ["Within 1.5 eV of the Fermi level the density of states, per eV and atom and averaged over about 0.1 eV, is highest (1.02) at +0.90 eV. Within 1.5 eV of the Fermi level it is lowest (0.007) at the lower end of that range.", "The rest of the states lies in shells that aren't named, such as most elements' outer s, or in no orbital, as between the atoms. At the Fermi level it is so large that the named shells are a poor description. Most metals' empty p shells aren't projected on, so their neighbours' counts and shares take in part of that weight."]}, "run_times": {"this_property": ["Our DFT code, r²SCAN single point with density of states, 2 runs (8 atoms, 240 k-points, 1,232-point k-mesh for the density of states): 48 to 53 s each on 16 vCPUs (AMD EPYC).", "Of these, the runs added for the analysis of the shells (methods run: r²SCAN) used 13 vCPU-minutes.", "Of these, the runs added for the analysis of the Fermi level (methods run: r²SCAN) used 14 vCPU-minutes.", "A calculation may also rest on runs that weren't added for it."]}}